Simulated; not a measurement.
{"formula": "MnTiO3", "space_group": "R-3", "property": "relaxed structure and ground state", "method": {"name": "MS2", "program": "VASP 6.6.1", "in_general": "The crystal is relaxed with density functional theory in VASP, a plane-wave PAW code, using MS2, a meta-GGA functional, with spin. DFT starts from a learned potential's guess (PET-MAD or PET-OMat) where that lies near the starting structure, and from the starting structure too where the guess goes far. A few collinear magnetic orders are tried wherever a moment survives, and the relaxation keeps the starting symmetry unless such an order lowers it. All this is at 0 K, for perfectly ordered crystals, without zero-point energy, spin–orbit coupling, a Hubbard U or long-range dispersion forces. VASP gives the energies, forces and stresses, and our own optimiser moves the atoms and the cell, with the stress corrected for the finite cutoff. In our tests, runs on one structure settled in states up to 0.17 eV per atom apart, and volumes were up to 8% too small."}, "structure": {"cell": {"a": 5.11, "c": 14.212}, "sites": [["Mn", "6c", 0, 0, 0.1424], ["Ti", "6c", 0, 0, 0.3526], ["O", "18f", 0.0159, 0.374, 0.9221]], "relaxed_in": "MS2", "starting_structure": "a measured one from the Crystallography Open Database", "before_relaxation": {"space_group": "R-3", "cell": {"a": 5.139, "c": 14.286}, "sites": [["Mn", "6c", 0, 0, 0.1398], ["Ti", "6c", 0, 0, 0.3522], ["O", "18f", 0.0133, 0.3759, 0.9241]]}}, "values": {"volume_Å3_per_atom": 10.71, "density_g_per_cm3": 4.68, "formation_energy_eV_per_atom": -2.597, "band_gap_eV": 1.71, "least_direct_gap_eV": 1.79, "magnetic_order": "antiferromagnetic", "net_spin_moment_μB_per_formula_unit": 0.0, "largest_atomic_spin_moment_μB": 4.0}, "measured": ["Measured at an unlisted temperature: a = 5.139 Å and c = 14.286 Å (Liferovich and Mitchell, Physics and Chemistry of Minerals, 2005; COD 9007384). The relaxed volume is 1.6% smaller. In the measured cell, the relaxed fractional coordinates put every atom within 0.04 Å of its measured place."], "notes_on_the_results": {"notes": ["Relaxed MnTiO₃: space group R-3, 10 atoms in the primitive cell, 10.71 Å³ per atom, 4.68 g/cm³", "Neighbours: Mn has 6 O (3 at 2.08 and 3 at 2.24 Å) [MnO₆ octahedron, angles 74 to 102°]. Ti has 6 O (3 at 1.88 and 3 at 2.09 Å) [TiO₆ octahedron, uneven bonds, angles 81 to 102°]. O has 2 Ti at 1.88 and 2.09 Å and 2 Mn at 2.08 and 2.24 Å. The shortest Mn–Ti distance is 2.99 Å, Ti–Ti 3.00 Å and Mn–Mn 3.03 Å.", "Formation energy: −2.597 eV per atom, from antiferromagnetic distorted δ-Mn (space group I4/mmm, not its usual form), hcp Ti (space group P6_3/mmc) and O₂ molecules.", "Magnetism: antiferromagnetic, with no net moment. Spins are opposed in all of the Mn–Mn pairs at 3.03 Å and in all at 4.05 Å. The spins form alternating (012) layers, 1.6 to 2.1 Å apart. The moments within atomic spheres, whose radii are about 0.4 of each atom's shortest bond and so grow with it, are Mn ±4.00 μB.", "This is the lowest state found from eight collinear starts. On the structure relaxed from parallel spins, rougher runs with fewer k-points give the states these energies in meV per Mn, by the share of Mn–Mn pairs that are opposed: this order (all at 3.06 Å and all at 3.95 Å), −55; all at 3.06 Å and none at 3.95 Å, −52; 2/3 at 3.06 Å and none at 3.95 Å, −41; 2/3 at 3.06 Å and all at 3.95 Å, −36; parallel, 0. With each relaxed and with the full k-points, this state lies 58 meV per Mn below parallel spins. The list leaves out further states, from −23 up.", "Band gap (MS2): 1.71 eV, indirect, from a point near k = (0.42, −0.04, 0.75) to a point near k = (0.08, 0.41, 0.72). The least direct gap is 1.79 eV, at a point near k = (0.1, 0.39, 0.18). Here k is in the reciprocal axes of the conventional cell."]}, "run_times": {"this_calculation": ["VASP, MS2 single point, 6 runs (spin-polarised, light settings): from 2.8 min (10 atoms, 50 k-points) to 8.4 min (20 atoms, 25 k-points) on 4 vCPUs, summing to 30 min.", "VASP, MS2 single point, 6 runs (spin-polarised): from 4.7 min (10 atoms, 6×6×6 k-mesh) to 7.9 min (20 atoms, 32 k-points, light settings) on 16 vCPUs (AMD EPYC), summing to 38 min.", "The learned potential PET-OMat, finite-difference Hessian to precondition DFT's relaxation, 2 runs (10 atoms): 10 to 12 s each on 4 vCPUs.", "VASP, MS2 relaxation, 2 runs (10 atoms, spin-polarised): 5.4 min (4×4×4 k-mesh, 3 steps) and 7.6 min (50 k-points, 4 steps) on 16 vCPUs (AMD EPYC).", "VASP, MS2 single point with band energies (10 atoms, 6×6×6 k-mesh, bands at 181 k-points, spin-polarised): 13 min on 16 vCPUs (AMD EPYC).", "Together these used 19 vCPU-hours."]}}